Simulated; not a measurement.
{"formula": "ScCrFe", "space_group": "C2/m", "property": "plasma frequency and Fermi velocity", "method": {"name": "r²SCAN", "program": "The DFT code and BoltzTraP2 26.3.1", "known_error": "In our tests on 28 metals, its plasma frequencies missed the measured ones by 13% in the median and were mostly too high, most of all in the magnets Fe and FeSn, at 1.7 and 2.6 times the measured."}, "notes": ["BoltzTraP2 interpolated the bands from 595 irreducible k-points. The sums over the Fermi surface are at 300 K, without spin–orbit coupling. The plasma frequency is Drude's, unscreened. All electrons are taken to have one mean free path λ, which isn't calculated. Correlations that make electrons heavier are left out.", "These are the figures of the magnetic order that is given, and can change much with that order.", "The remaining notes are on the crystal's structure and ground state.", "r²SCAN puts the magnetic metals Cr, Fe and Co too low in energy beside many of their compounds, so one that has been made can seem unstable, most of all where that element is among its competing phases.", "A non-collinear magnetic order, of which none was calculated, may be lower.", "r²SCAN can give a metal moments that are too large, or that the real one lacks, and can choose the wrong order.", "r²SCAN's large moments on Cr made several metals' volumes over 5% too large in our tests."], "structure": {"cell": {"a": 8.657, "b": 5.135, "c": 4.969, "beta": 120.78}, "sites": [["Sc", "4i", 0.375, 0, 0.6248], ["Cr", "2a", 0, 0, 0], ["Cr", "2c", 0, 0, 0.5], ["Fe", "4e", 0.25, 0.25, 0]], "relaxed_in": "r²SCAN", "starting_structure": "a calculated one from the Alexandria database"}, "values": {"plasma_frequency_eV": 2.73, "rms_fermi_velocity_1e5_m_per_s": 2.61, "resistivity_times_mean_free_path_1e-16_ohm_m2": 19.8, "lowest_plasma_frequency_eV": 2.56, "highest_plasma_frequency_eV": 2.81, "resistivity_times_mean_free_path_along_best_axis_1e-16_ohm_m2": 18.2, "resistivity_times_mean_free_path_along_worst_axis_1e-16_ohm_m2": 22.1, "spin_polarisation_of_current_percent": 27}, "ground_state": {"method": "r²SCAN", "program": "dft", "energy_above_hull_meV_per_atom": 126, "magnetic_order": "ferrimagnetic"}, "notes_on_the_results": {"notes": ["The plasma frequency is 2.56 eV at 27° from the normal to the ab plane and 2.81 across that direction, with a root mean square of 2.73.", "The resistivity times λ is 18.2 × 10⁻¹⁶ Ω m² at 11° from c, 19.6 along b and 22.1 at 11° from the normal to the bc plane, with a harmonic mean of 19.8.", "The mean plasma frequency is 2.17 eV for the majority spin and 1.65 eV for the minority spin, which add in squares. In these sums the two spins have 0.21 and 0.45 states per eV and atom, with root-mean-square velocities of 3.73 and 1.91 × 10⁵ m/s. With one relaxation time, the current's spin polarisation is 27%, in favour of the majority spin.", "The remaining notes are on the crystal's structure and ground state.", "The crystal's relaxation began in space group Imma with 6 atoms in the primitive cell, and didn't keep that symmetry."]}, "run_times": {"this_property": ["r²SCAN single point with band energies, 3 runs (6 atoms, 10×10×10 k-mesh, spin-polarised): from 19 s (bands at 595 k-points) to 30 s (bands at 320 k-points) on 16 vCPUs (AMD EPYC), summing to 71 s.", "BoltzTraP2, band interpolation and Boltzmann transport, 2 runs (6 atoms): 8 s (13 bands, 230 irreducible k-points) and 8 s (14 bands, 595 irreducible k-points) on 4 vCPUs (AMD EPYC).", "Together these used 20 vCPU-minutes."]}}